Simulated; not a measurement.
{"formula": "WN", "space_group": "P-6m2", "property": "Bader charges", "method": {"name": "r²SCAN, with Bader's analysis of the density", "program": "our DFT code", "known_error": "In our tests on over 100 crystals, our DFT code's and VASP's mean charges of an element differed by 0.01 e in the median, and by about 0.3 e at most, in perchlorates, where our DFT code's match a calculation with all the electrons."}, "notes": ["A Bader charge is not an oxidation state: in a salt it's usually smaller, and in an alloy it also counts how the atoms share the space.", "Our own script averages the atoms' charges, and gives any maximum of the density on a bond between two like atoms of a non-metal or metalloid to those atoms.", "Electrons between the atoms, as in an electride, count as an atom's unless the density has a maximum there.", "The values leave out spin–orbit coupling.", "The remaining notes are on the crystal's structure and ground state.", "A real form can lie above another if it is made at high pressure or temperature. DFT can also misrank two forms, as r²SCAN puts rutile above anatase, and hcp Co above bcc."], "values": {"mean_charges_e": {"W": 1.5, "N": -1.5}, "mean_basin_volumes_Å3": {"W": 11.3, "N": 9.0}}, "structure": {"cell": {"a": 2.852, "c": 2.891}, "sites": [["W", "1a", 0, 0, 0], ["N", "1d", "1/3", "2/3", 0.5]], "relaxed_in": "r²SCAN", "starting_structure": "a calculated one from the Materials Project"}, "ground_state": {"method": "r²SCAN", "program": "our DFT code", "energy_above_hull_meV_per_atom": 326, "magnetic_order": "none"}, "notes_on_the_results": {"notes": ["The remaining notes are on the crystal's structure and ground state.", "The crystal lies 326 meV per atom above another structure of this formula, one from OQMD in space group Pm-3m."]}, "run_times": {"this_property": ["Our DFT code, r²SCAN single point with Bader charges (2 atoms, 23×23×23 k-mesh): 6 s on 4 vCPUs (AMD EPYC)."]}}